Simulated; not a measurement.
{"formula": "Ba8Sn2Bi", "space_group": "C2/m", "property": "altermagnetism and spin splitting", "method": {"name": "r²SCAN", "program": "dft", "known_error": "Its classing of a given order agreed with a second analysis for all 137 antiferromagnets in our tests, so it is as sure as the calculated order and structure."}, "notes": ["The values leave out spin–orbit coupling."], "caution": "The crystal's structure or ground state is in some doubt; see the notes after the results.", "values": {"is_altermagnet": false, "largest_spin_moment_within_a_sphere_μB": 0.15}, "structure": {"cell": {"a": 23.699, "b": 5.74, "c": 8.127, "beta": 104.76}, "sites": [["Ba", "4i", 0.0944, 0, 0.4426], ["Ba", "4i", 0.1672, 0, 0.9903], ["Ba", "4i", 0.2765, 0, 0.6665], ["Ba", "4i", 0.4618, 0, 0.2003], ["Sn", "4i", 0.3184, 0, 0.2683], ["Bi", "2a", 0, 0, 0]], "relaxed_in": "r²SCAN", "starting_structure": "a calculated one from the Alexandria database"}, "ground_state": {"method": "r²SCAN", "program": "dft", "energy_above_hull_meV_per_atom": 59, "magnetic_order": "antiferromagnetic"}, "notes_on_the_results": {"notes": ["In the calculated order, spins are parallel out to 3.93 Å, and opposed in all of the Ba4–Ba4 pairs at 4.11 Å and in none at 4.74 Å. An element's sites are numbered as they come in the structure. The real crystal's pattern can be another.", "It isn't an altermagnet, since a translation takes one spin's atoms to the other's, which makes the two spins' bands the same at every k-point. None of the orders that were searched is one.", "The remaining notes are on the crystal's structure and ground state.", "DFT often gives a metal weak moments that the real one lacks, so this one's may not be real."]}}